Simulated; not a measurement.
{"formula": "HfIrBi", "space_group": "F-43m", "property": "relaxed structure and formation energy", "method": {"name": "r²SCAN", "program": "dft", "known_error": "On compounds other than oxides and halides in our tests, it missed measured formation enthalpies by 0.06 eV per atom and volumes by 1.6% on average. Its competing phases and elements may have used one too. Put on one zero, their energies agreed within 0.13 meV per atom in nine of ten, but about one magnetic run in fifty ended in another state."}, "notes": ["A learned potential took the relaxation's first steps, and DFT finished it. No distortion of lower symmetry was looked for, except any that an order of spins or orbitals brings, so the crystal may be unstable against one.", "The hull is built from a list of measured and predicted phases of these elements, in the same method. Most of those were relaxed by a learned potential and then loosely by DFT, which in a few left the potential's cell as it was.", "In our tests the cohesive energies of 22 transition metals missed by 0.4 eV per atom on average, and a compound carries its elements' errors in proportion.", "Without spin–orbit coupling, which lowers free atoms of Tl, Pb, Bi and Po, the cohesive energy is too high.", "The formation energy is relative to hcp Hf, fcc Ir and rhombohedral Bi.", "Our list of phases has no other structure of this formula, so none was compared."], "caution": "Some of these results are doubtful; see the notes after them.", "structure": {"cell": {"a": 6.417}, "sites": [["Hf", "4a", 0, 0, 0], ["Ir", "4c", 0.25, 0.25, 0.25], ["Bi", "4b", 0.5, 0.5, 0.5]], "relaxed_in": "r²SCAN", "before_relaxation": {"source": "a calculated one from the Alexandria database", "space_group": "F-43m", "cell": {"a": 6.456}, "sites": [["Hf", "4a", 0, 0, 0], ["Ir", "4c", 0.25, 0.25, 0.25], ["Bi", "4b", 0.5, 0.5, 0.5]]}}, "values": {"formation_energy_eV_per_atom": -0.706, "energy_above_hull_meV_per_atom": 0, "cohesive_energy_eV_per_atom": 5.96, "band_gap_eV": 0.0, "states_at_fermi_level_per_eV_per_atom": 0.005, "unenhanced_sommerfeld_coefficient_mJ_per_K2_per_mol_of_atoms": 0.011, "density_g_per_cm3": 14.57, "volume_Å3_per_atom": 22.02, "magnetic_order": "none", "formation_energy_with_spin_orbit_eV_per_atom": -0.649, "band_gap_with_spin_orbit_eV": 0.0, "states_at_fermi_level_with_spin_orbit_per_eV_per_atom": 0.006, "dimensions_of_bonding": 3, "is_polar": false, "nearest_neighbours_Å": {"Hf–Ir": 2.78, "Ir–Bi": 2.78}, "neighbours": {"Hf": "4 Ir at 2.78 Å and 6 Bi at 3.21 Å", "Ir": "4 Hf at 2.78 Å and 4 Bi at 2.78 Å", "Bi": "4 Ir at 2.78 Å and 6 Hf at 3.21 Å"}, "lowest_mixture_of_other_formulas": [{"formula": "HfIr", "space_group": "Cmcm", "share_of_atoms": 0.667, "formation_energy_eV_per_atom": -1.053, "structure_is_by_analogy": true}, {"formula": "Bi", "share_of_atoms": 0.333}], "energy_above_that_mixture_meV_per_atom": -3}, "notes_on_the_results": {"notes": ["The values with spin–orbit coupling rest on a further run, with no atom moved. All the others leave it out. In our tests on four compounds of Pb, formation energies lay 0.12 eV per atom below measured enthalpies on average without the coupling, and 0.03 below with it. The states vary steeply with energy near the Fermi level, so their average can be far from the density at that level itself.", "The states at the Fermi level are averaged over about 0.1 eV. The mesh of k-points doesn't resolve so few, so they and the Sommerfeld coefficient are only rough.", "No lower state came from starting with parallel spins.", "Any gap is under 0.05 eV, as the valence and conduction bands touch or nearly do. They are at most 0.01 eV apart.", "With spin–orbit coupling it has no gap, as the valence and conduction bands touch. Without it there is none, as they touch.", "Its bands, in r²SCAN, touch or overlap only slightly, and that functional can close a real gap."]}, "run_times": {"relaxation_and_ground_state": ["The learned potential PET-MAD, first guess at the structure, which DFT may not use (3 atoms): 14 s on 4 vCPUs (AMD EPYC).", "r²SCAN single point, 4 runs (3 atoms): from 6 s (8×8×8 k-mesh, light settings) to 8 s (8×8×8 k-mesh, spin-polarised, light settings) on 4 vCPUs (AMD EPYC), summing to 30 s.", "r²SCAN relaxation, 2 runs (3 atoms, 3 steps): 6 s (8×8×8 k-mesh) and 12 s (15×15×15 k-mesh) on 4 vCPUs (AMD EPYC).", "r²SCAN single point with band energies, 3 runs (3 atoms, 9×9×9 k-mesh): from 7 s (bands at 2 k-points) to 13 s (bands at 345 k-points) on 4 vCPUs (AMD EPYC), summing to 32 s.", "r²SCAN single point with density of states (3 atoms, 13×13×13 k-mesh): 11 s on 4 vCPUs (AMD EPYC).", "r²SCAN+SOC single point with density of states (3 atoms, 13×13×13 k-mesh): 17 s on 16 vCPUs (AMD EPYC).", "r²SCAN+SOC single point with band energies (3 atoms, 13×13×13 k-mesh, bands at 7 k-points): 22 s on 4 vCPUs (AMD EPYC).", "Together these used 13 vCPU-minutes."]}}